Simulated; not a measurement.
{"formula": "MgIn2SnAs4", "space_group": "I-42m", "property": "point defect", "of": {"defect": "Al on Sn's site"}, "method": {"name": "r²SCAN+rVV10 supercell at one k-point, searched from several starting structures in PBEsol, corrected for its size, and set against HSE06's band edges", "program": "VASP 6.6.1, with our DFT code for the band edges and the permittivity, and pydefect 0.10.1 for the correction", "known_error": "Twenty-four acceptors' levels were 0.26 eV from measured ones on average, and mostly too deep; formation energies were 0.5 eV off for Schottky and Frenkel pairs, nearly all in halides, and a like calculation of neutral oxygen vacancies was 0.8 eV off."}, "notes": ["Charges from +1 to −1 were calculated, in a supercell of 48 atoms whose images lie 11.3 Å apart. There, at one mean-value k-point, away from Γ, VASP relaxed eight defect structures with PBEsol, and then, with r²SCAN+rVV10, the best at each charge that the defect held. A relaxation stops, often at its first step in the second functional, once it is predicted to gain under 4 meV more in the first or 8 meV in the second, and that gain is counted. One that runs out of steps may have up to 50 meV left. The size correction (after Kumagai and Oba) uses a static permittivity of 13.5 to 13.7 by axis.", "Only the nearest neighbours are listed, so longer bonds may be left out."], "caution": "Some of these results are doubtful; see the notes after them.", "values": {"host_band_gap_eV": 0.92, "stable_charges": [0, -1], "transition_levels": [{"charges": "0/-1", "above_valence_band_eV": 0.03, "below_conduction_band_eV": 0.89, "kind": "shallow acceptor"}], "formation_energy_with_fermi_level_at_valence_band_top_eV": {"0": 1.0, "-1": 1.03}, "formation_energy_with_fermi_level_in_mid_gap_eV": 0.57, "growth_for_these_energies": {"favours_the_defect": "most", "chemical_potentials_from_elements_at_0_K_eV": {"Al": -1.15, "Sn": -0.22}, "in_equilibrium_with": ["solid InAs from the Materials Project", "solid Mg₃As₂ from the Materials Project", "solid MgAs₄ from the Materials Project", "solid InAlAs₂ from Alexandria"]}}, "structure": {"cell": {"a": 6.075, "c": 12.02}, "sites": [["Mg", "2a", 0, 0, 0], ["In", "4d", 0, 0.5, 0.25], ["Sn", "2b", 0, 0, 0.5], ["As", "8i", 0.2493, 0.2493, 0.1229]], "relaxed_in": "r²SCAN+rVV10", "starting_structure": "a calculated one, made by putting other elements into a structure from the Materials Project or the Crystallography Open Database and relaxing it with the learned potential PET-OMat"}, "ground_state": {"method": "r²SCAN+rVV10", "program": "our DFT code", "energy_above_hull_meV_per_atom": 0, "magnetic_order": "none"}, "notes_on_the_results": {"notes": ["Aligned by the mean electrostatic potential, HSE06's valence-band top lies 0.16 eV below r²SCAN+rVV10's, and its conduction-band bottom 0.13 eV above r²SCAN+rVV10's, whose gap is 0.63 eV with the supercell's settings. These values leave out spin–orbit coupling, which narrows the ground state's gap by 0.10 eV. Unless it is said below, a deep level stays put while those edges move, so its depth changes by that edge's shift.", "The level (0/−1) is shallow: no deeper state of its hole was found by a search that began in PBEsol, and a hydrogen-like model with a calculated band mass of 0.39 free-electron masses binds it by roughly 0.029 eV.", "At a charge of −1, it has 4 As at 2.46 Å, where Sn had 4 As at 2.61 Å.", "These numbers aren't settled, and are only for information. With the Fermi level at the valence-band top, the formation energy came out at 1.97 eV at a charge of +1.", "The remaining notes are on the crystal's structure and ground state.", "At its size, the gap in r²SCAN+rVV10 is typically 20 to 40% too narrow, by our tests, and can be under half the real one."]}, "run_times": {"this_property": ["Our DFT code, r²SCAN single point, 2 runs (8 atoms): 7 s (75 k-points) and 7 s (200 k-points) on 4 vCPUs.", "Our DFT code, r²SCAN single point with band energies, 3 runs (8 atoms): from 8 s (5×5×5 k-mesh, bands at 3 k-points) to 20 s (5×5×5 k-mesh, bands at 70 k-points) on 4 vCPUs, summing to 36 s.", "Our DFT code, HSE06 single point (8 atoms, 75 k-points): 20 s on 16 vCPUs (AMD EPYC).", "Our DFT code, r²SCAN DFPT Γ-point phonons, permittivity and Born charges with their ground state (8 atoms, 200 k-points, further k-points of its own for the field's response): 6 s on one H100 GPU.", "pydefect, finite-size charge corrections, 7 runs: 2 to 3 s each on 4 vCPUs (AMD EPYC), summing to 19 s.", "Its runs, timed or not, include those on the perfect crystal, and any on an element, but not those behind its hull of competing phases."]}}